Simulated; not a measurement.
{"formula": "SrZr(PO4)2", "space_group": "P-1", "property": "point defect", "of": {"defect": "Al on Zr's site"}, "method": {"name": "HSE06 supercell at one k-point, with the atoms held where r²SCAN left them after a search in PBEsol, and corrected for its size", "program": "VASP 6.6.1, with our DFT code for the band gap and the permittivities, and pydefect 0.10.1 for the correction", "known_error": "Only two deep acceptors' levels were checked, which were 0.06 and 0.13 eV deeper than measured; it binds localised holes less deeply than our study in r²SCAN, by up to 2 eV in the widest gaps."}, "notes": ["Charges from +1 to −1 were calculated, in a supercell of 96 atoms whose images lie 10.8 Å apart. There, at one mean-value k-point, away from Γ, VASP relaxed eleven defect structures with PBEsol, and then, with r²SCAN, the best at each charge that the defect held. A relaxation stops, often at its first step in the second functional, once it is predicted to gain under 4 meV more in the first or 8 meV in the second, and that gain is counted. One that runs out of steps may have up to 50 meV left. The size correction (after Kumagai and Oba) uses a static permittivity of 8.6 to 11.8 by axis.", "Only the nearest neighbours are listed, so longer bonds may be left out.", "The remaining notes are on the crystal's structure and ground state.", "The gap in r²SCAN is typically 20 to 30% too narrow, by our tests."], "caution": "Some of these results are doubtful; see the notes after them.", "values": {"host_band_gap_eV": 6.1, "stable_charges": [0, -1], "further_charges_may_be_stable": true, "transition_levels": [{"charges": "0/-1", "above_valence_band_eV": 0.94, "below_conduction_band_eV": 5.15}]}, "structure": {"cell": {"a": 5.143, "b": 7.753, "c": 7.911, "alpha": 92.6, "beta": 95.97, "gamma": 90.35}, "sites": [["Sr", "2i", 0.1988, 0.0241, 0.2705], ["Zr", "2i", 0.1614, 0.5268, 0.2224], ["P", "2i", 0.2847, 0.2492, 0.872], ["P", "2i", 0.2995, 0.7098, 0.6251], ["O", "2i", 0.0617, 0.6858, 0.7281], ["O", "2i", 0.0878, 0.2574, 0.7091], ["O", "2i", 0.192, 0.4175, 0.9663], ["O", "2i", 0.2387, 0.0872, 0.961], ["O", "2i", 0.2697, 0.5803, 0.4732], ["O", "2i", 0.3105, 0.8971, 0.5778], ["O", "2i", 0.4301, 0.7266, 0.1679], ["O", "2i", 0.4518, 0.3335, 0.2594]], "relaxed_in": "r²SCAN", "starting_structure": "a calculated one from the Materials Project"}, "ground_state": {"method": "r²SCAN", "program": "our DFT code", "energy_above_hull_meV_per_atom": 5, "magnetic_order": "none"}, "notes_on_the_results": {"notes": ["VASP then ran HSE06 on two of the defect's structures and on the perfect cell, with the atoms held. Those are the states that were stable in r²SCAN or might become so, and the hybrid hasn't tested any other charge. The valence-band top is the perfect cell's highest level, moved by r²SCAN's step from its k-point to the true top, and the gap of 6.1 eV is HSE06's by our DFT code.", "As the Fermi level rises through the gap, the defect's charge goes from 0 to −1. (0/−1) lies 0.94 eV above the valence-band top and 5.15 eV below the conduction-band bottom. No positive state was found to be stable in the gap (but no starting structure put a second hole into the first one's distortion).", "Counting from the valence-band top, the study from r²SCAN's energies, in the same gap, has (0/−1) at 1.87 eV. That study's energy at a charge of 0 isn't plain r²SCAN's, whose self-interaction tends to spread a carrier. The trapped hole's energy is taken from its orbital, as calculated in the same structure without that carrier.", "At a charge of −1, it has 6 O at 1.83 to 2.01 Å, where Zr had 7 O at 2.03 to 2.29 Å (of which 1 O is now 3.19 Å away), and lies 0.3 Å off the site. At a charge of 0, with one unpaired electron and 88% of the atoms' spin on two O, it has 6 O at 1.82 to 2.08 Å, where Zr had 7 O at 2.03 to 2.29 Å (of which 1 O is now 3.23 Å away), and lies 0.3 Å off the site, and one O atom has moved 0.7 Å away from the defect's site.", "With self-interaction taken out, the study in r²SCAN traps a hole 1.87 eV from the valence-band top, at a charge of 0. Methods can differ by half an eV or more on such a carrier, even on one structure.", "HSE06 often makes so wide a gap too narrow, by a few tenths of an eV or, in the widest, by over 2 eV, so levels may lie further from one edge or both than is given, and one just inside the true gap may be missed."]}, "run_times": {"this_property": ["Our DFT code, r²SCAN single point (24 atoms, 36 k-points): 18 s on 4 vCPUs (Intel Xeon).", "Our DFT code, HSE06 single point with band energies (24 atoms, 16 k-points, bands at 2 k-points): 95 s on 16 vCPUs (AMD EPYC).", "Our DFT code, r²SCAN single point with band energies (24 atoms, 64 k-points, bands at 4 k-points): 11 s on 16 vCPUs (AMD EPYC).", "Our DFT code, r²SCAN DFPT Γ-point phonons, permittivity and Born charges with their ground state (24 atoms, 36 k-points, further k-points of its own for the field's response): 63 s on 16 vCPUs (AMD EPYC).", "pydefect, finite-size charge corrections, 22 runs: 2 to 4 s each on 4 vCPUs (AMD EPYC), summing to 59 s.", "Its runs, timed or not, include those on the perfect crystal, and the semilocal search for the defect's structures."]}}